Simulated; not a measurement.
{"formula": "Ba4SbAs2", "space_group": "I-42d", "property": "relaxed structure and formation energy", "method": {"name": "r²SCAN+rVV10", "program": "dft"}, "notes": ["A learned potential took the relaxation's first steps, and DFT finished it. No distortion of lower symmetry was looked for, except any that an order of spins or orbitals brings, so the crystal may be unstable against one.", "The hull is built from a list of measured and predicted phases of these elements, in the same method. Most of those were relaxed by a learned potential and then loosely by DFT, which in a few left the potential's cell as it was.", "The states at the Fermi level are averaged over about 0.1 eV.", "The formation energy is relative to bcc Ba, rhombohedral Sb and grey As.", "Our list of phases has no other structure of this formula, so none was compared."], "caution": "Some of these results are doubtful; see the notes after them.", "values": {"formation_energy_eV_per_atom": -1.295, "energy_above_hull_meV_per_atom": 53, "cohesive_energy_eV_per_atom": 3.84, "band_gap_eV": 0.0, "states_at_fermi_level_per_eV_per_atom": 1.14, "unenhanced_sommerfeld_coefficient_mJ_per_K2_per_mol_of_atoms": 2.7, "density_g_per_cm3": 5.3, "volume_Å3_per_atom": 36.77, "magnetic_order": "none", "formation_energy_with_spin_orbit_eV_per_atom": -1.302, "band_gap_with_spin_orbit_eV": 0.0, "states_at_fermi_level_with_spin_orbit_per_eV_per_atom": 0.97, "dimensions_of_bonding": 3, "is_polar": false, "nearest_neighbours_Å": {"Ba–As": 3.3, "Ba–Sb": 3.44}, "neighbours": {"Ba": "4 As at 3.30 to 3.64 Å and 2 Sb at 3.44 and 3.66 Å", "Sb": "8 Ba (4 at 3.44 and 4 at 3.66 Å)", "As": "8 Ba at 3.30 to 3.64 Å"}, "shortest_distances_of_other_pairs_Å": {"Ba–Ba": 3.8}, "lowest_mixture_of_other_formulas": [{"formula": "Ba3As2", "space_group": "I-42d", "share_of_atoms": 0.357, "formation_energy_eV_per_atom": -1.353, "structure_is_by_analogy": true}, {"formula": "Ba5As4", "space_group": "Cmce", "share_of_atoms": 0.321, "formation_energy_eV_per_atom": -1.375, "structure_is_by_analogy": true}, {"formula": "Ba5Sb4", "space_group": "Cmce", "share_of_atoms": 0.321, "formation_energy_eV_per_atom": -1.316, "structure_is_from": "the Materials Project"}], "energy_above_that_mixture_meV_per_atom": 53}, "structure": {"cell": {"a": 10.119, "c": 10.055}, "sites": [["Ba", "16e", 0.0737, 0.1737, 0.3102], ["Sb", "4a", 0, 0, 0], ["As", "8d", 0.3737, 0.25, 0.125]], "relaxed_in": "r²SCAN+rVV10", "before_relaxation": {"source": "a calculated one from the Alexandria database", "space_group": "I-42d", "cell": {"a": 10.276, "c": 10.159}, "sites": [["Ba", "16e", 0.0704, 0.1761, 0.3121], ["Sb", "4a", 0, 0, 0], ["As", "8d", 0.3745, 0.25, 0.125]]}}, "notes_on_the_results": {"notes": ["The values with spin–orbit coupling rest on a further run, with no atom moved. All the others leave it out. The coupling's change in the states at the Fermi level is only rough, above all near a band's edge, since its tetrahedra aren't corrected for the bands' curvature.", "Through its 4 As, Ba shares a face with 1 Ba, edges with 5 Ba, and corners with 15 Ba (Ba–As–Ba 67 to 164°). That count leaves out Sb.", "No lower state came from starting with parallel or opposed spins. The first, coarse run had moments, which died in the relaxation.", "Spin–orbit coupling's change in the states at the Fermi level is so large that it may come from a sharp peak in the density of states, and is then unreliable."], "on_the_method": {"known_error": "On compounds with a large volume per atom in our tests, it missed measured formation enthalpies by 0.06 eV per atom and volumes by 1.7% on average. Its competing phases and elements may have used any of our builds. Put on one zero, their energies agreed within 0.13 meV per atom in nine of ten, but about one magnetic run in fifty ended in another state."}}, "run_times": {"relaxation_and_ground_state": ["The learned potential PET-MAD, first guess at the structure, which DFT may not use (14 atoms): 11 s on 4 vCPUs (AMD EPYC).", "r²SCAN+rVV10 single point, 2 runs (14 atoms): 34 s (3×3×3 k-mesh, spin-polarised) and 39 s (4×4×4 k-mesh, light settings) on 4 vCPUs (Intel Xeon).", "r²SCAN+rVV10 single point, 4 runs (spin-polarised, light settings): from 9 s (14 atoms, 4×4×4 k-mesh) to 28 s (28 atoms, 32 k-points) on 16 vCPUs (AMD EPYC), summing to 65 s.", "r²SCAN+rVV10 relaxation, 3 runs (14 atoms): from 11 s (192 k-points, 2 steps) to 25 s (72 k-points, spin-polarised, 5 steps) on 16 vCPUs (AMD EPYC), summing to 58 s.", "r²SCAN+rVV10 single point with band energies (14 atoms, 96 k-points, bands at 59 k-points): 19 s on 16 vCPUs (AMD EPYC).", "r²SCAN+rVV10 single point with density of states (14 atoms, 32 k-points, 256-point k-mesh for the density of states): 15 s on 16 vCPUs (AMD EPYC).", "r²SCAN+rVV10+SOC single point with density of states (14 atoms, 32 k-points, 256-point k-mesh for the density of states): 28 s on 16 vCPUs (AMD EPYC).", "Together these used 55 vCPU-minutes."]}}